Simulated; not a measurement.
{"formula": "FeRu3", "space_group": "Pmmn", "property": "orbital make-up of the electronic states", "method": {"name": "r²SCAN, with Löwdin's projections of the states", "program": "our DFT code", "known_error": "In our tests on 61 crystals, our DFT code and VASP agreed within 0.05 eV on a centre and 1 point on a share nine times in ten, but another choice of orbitals often changes a share by 10 to 60% of itself, and typically moves a centre by 0.1 eV, or by 0.3 for an early metal's d and 0.7 for a metal's p."}, "notes": ["Our DFT code projects the states on free atoms' orbitals, made orthogonal by Löwdin's method, and our own script averages over energy, so counts and shares are approximate.", "A shell's centre is the mean energy of the middle 80% of its filled states, over all its element's atoms, and its marks are the means around their 10% and 90% points. Its count includes its share of the bonds, so a formally empty shell has one too.", "Energies are from the Fermi level, and states are counted down to −12 eV. A shell may have gaps between its marks, so its centre is a mean and needn't be a level. Weight in a distant band can pull a mark far out, and the centre too.", "Densities of states are of both spins, and are converged to about 5%, except beside narrow peaks and in dips. Those at the Fermi level are averaged over about 0.1 eV, so beside a steep edge they take in its tail.", "The rest of the states lies in shells that aren't named, such as most elements' outer s, or in no orbital, as between the atoms. Most metals' empty p shells aren't projected on, so their neighbours' counts and shares take in part of that weight.", "The remaining notes are on the crystal's structure and ground state.", "r²SCAN puts the magnetic metals Cr, Fe and Co too low in energy beside many of their compounds, so one that has been made can seem unstable, most of all where that element is among its competing phases.", "r²SCAN can give a metal moments that are too large, or that the real one lacks, and can choose the wrong order."], "values": {"filled_shells": {"Fe 3d": {"electrons_per_atom": 6.6, "centre_eV": -3.15, "lower_mark_eV": -5.3, "upper_mark_eV": -0.8}, "Ru 4d": {"electrons_per_atom": 7.2, "centre_eV": -3.21, "lower_mark_eV": -5.6, "upper_mark_eV": -0.8}}, "states_at_the_fermi_level_per_eV_per_atom": 0.8, "mean_states_per_eV_per_atom_in_ranges_from_the_fermi_level": {"−1.5 to 0 eV": 1.01, "−0.3 to 0 eV": 0.78, "0 to 0.3 eV": 0.83, "0 to 1.5 eV": 1.19}, "shares_at_the_fermi_level_percent": {"Ru 4d": 74, "Fe 3d": 18, "the rest": 8}, "states_at_the_fermi_level_per_eV_per_atom_of_its_element": {"Fe 3d": 0.58, "Ru 4d": 0.79}}, "structure": {"origin_choice": 2, "cell": {"a": 4.241, "b": 5.342, "c": 4.631}, "sites": [["Fe", "2a", 0.25, 0.25, 0.1616], ["Ru", "2b", 0.25, 0.75, 0.1585], ["Ru", "4e", 0.25, 0.5022, 0.6665]], "relaxed_in": "r²SCAN", "starting_structure": "a calculated one from the Alexandria database"}, "ground_state": {"method": "r²SCAN", "program": "our DFT code", "energy_above_hull_meV_per_atom": 85, "magnetic_order": "antiferromagnetic"}, "notes_on_the_results": {"notes": ["Within 1.5 eV of the Fermi level the density of states, per eV and atom and averaged over about 0.1 eV, is highest (1.65) at +1.30 eV. Within 1.5 eV of the Fermi level it is lowest (0.77) at −0.20 eV."]}, "run_times": {"this_property": ["Our DFT code, r²SCAN single point with density of states (16 atoms, 252 k-points, 1,344-point k-mesh for the density of states, spin-polarised): 44 s on 16 vCPUs (AMD EPYC)."]}}